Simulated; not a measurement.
{"formula": "Mg2GeI6", "space_group": "P-31m", "property": "spin–orbit splittings at the band edges", "method": {"name": "r²SCAN with spin–orbit coupling", "program": "dft", "known_error": "In our tests on 11 semiconductors with no atom heavier than tellurium, r²SCAN's split-off energies were typically 5% under the measured ones (in Carrier and Wei, arXiv:cond-mat/0403409), while its gaps are usually too narrow, and its spin splittings have had only one test against measurement (Sakano et al., arXiv:1205.3005)."}, "notes": ["The bands, and so the gap, were made self-consistent with spin–orbit coupling, with no atom moved.", "The crystal has an inversion, which with time reversal keeps every level twofold, so no band's spins are split.", "Coordinates of k are in the reciprocal axes of the conventional cell.", "The remaining notes are on the crystal's structure and ground state.", "The gap of a halide in r²SCAN+rVV10 is typically 25 to 35% too narrow, by our tests."], "structure": {"cell": {"a": 7.251, "c": 6.878}, "sites": [["Mg", "2c", "1/3", "2/3", 0], ["Ge", "1a", 0, 0, 0], ["I", "6k", 0.3407, 0, 0.2454]], "relaxed_in": "r²SCAN+rVV10", "starting_structure": "a calculated one from the Alexandria database"}, "values": {"r²SCAN_gap_without_the_coupling_eV": 3.0, "r²SCAN_gap_with_the_coupling_eV": 2.91, "valence_top_at": "near k = (0.08, 0, 0.5)", "conduction_bottom_at": "near k = (0.31, 0.29, 0.23)", "valence_spin_splitting_meV": 0, "valence_spin_splitting_coefficient_α_eV_Å": 0, "conduction_spin_splitting_meV": 0, "conduction_spin_splitting_coefficient_α_eV_Å": 0}, "ground_state": {"method": "r²SCAN+rVV10", "program": "dft", "energy_above_hull_meV_per_atom": 2, "magnetic_order": "none"}, "notes_on_the_results": {"notes": ["Without the coupling, neither edge is a threefold level that lies clear of the other bands, so no split-off energy is given."]}, "run_times": {"this_property": ["r²SCAN single point, 2 runs (9 atoms): 6 s (4×4×4 k-mesh) and 10 s (150 k-points) on 4 vCPUs (AMD EPYC).", "r²SCAN single point with band energies, 3 runs (9 atoms, 4×4×4 k-mesh): from 9 s (bands at 9 k-points) to 17 s (bands at 42 k-points) on 4 vCPUs (AMD EPYC), summing to 41 s.", "r²SCAN+SOC single point with band energies (9 atoms, 4×4×4 k-mesh, with a search for the band edges over many further k-points): 13 s on 16 vCPUs (AMD EPYC).", "Together these used 7.3 vCPU-minutes."]}}